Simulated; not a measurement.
{"formula": "KNa2MnBr6", "space_group": "P1", "property": "relaxed structure and formation energy", "method": {"name": "r²SCAN+U+rVV10 (U = 1.7 eV on Mn)", "program": "dft", "known_error": "On oxides and halides with a U in our tests, it missed measured formation enthalpies by 0.03 eV per atom and volumes by 2% on average. Its competing phases and elements may have used any of our builds. Put on one zero, their energies agreed within 0.13 meV per atom in nine of ten, but about one magnetic run in fifty ended in another state."}, "notes": ["A learned potential took the relaxation's first steps, and DFT finished it. No distortion of lower symmetry was looked for, except any that an order of spins or orbitals brings, so the crystal may be unstable against one.", "The hull is built from a list of measured and predicted phases of these elements, in the same method. Most of those were relaxed by a learned potential and then loosely by DFT, which in a few left the potential's cell as it was.", "The energies of the metals with a U, and of O₂, F₂ and Cl₂, each have a shift that is fitted to measured formation enthalpies.", "A label such as Na1 counts that element's sites, in the structure's order.", "The formation energy is relative to bcc K, bcc Na, Mn's fitted energy and solid Br₂.", "Our list of phases has no other structure of this formula, so none was compared.", "In our tests on five chlorides and bromides, the gap in r²SCAN with a U was up to 1.5 eV too narrow.", "r²SCAN+U+rVV10 can choose the wrong magnetic order, or give one to a crystal that really has none."], "caution": "Some of these results are doubtful; see the notes after them.", "structure": {"cell": {"a": 7.148, "b": 7.139, "c": 7.626, "alpha": 65.97, "beta": 62.82, "gamma": 63.63}, "sites": [["K", "1a", 0, 0, 0], ["Na", "1a", 0.2809, 0.2874, 0.132], ["Na", "1a", 0.8202, 0.8195, 0.5735], ["Mn", "1a", 0.4816, 0.487, 0.5521], ["Br", "1a", 0.1049, 0.4436, 0.7813], ["Br", "1a", 0.2512, 0.8574, 0.3208], ["Br", "1a", 0.4393, 0.6708, 0.7919], ["Br", "1a", 0.5561, 0.2574, 0.3369], ["Br", "1a", 0.6576, 0.1127, 0.8037], ["Br", "1a", 0.8408, 0.5703, 0.3287]], "relaxed_in": "r²SCAN+U+rVV10 (U = 1.7 eV on Mn)", "before_relaxation": {"source": "a calculated one from the Alexandria database", "space_group": "P1", "cell": {"a": 7.326, "b": 7.348, "c": 7.789, "alpha": 66.17, "beta": 62.6, "gamma": 63.75}, "sites": [["K", "1a", 0, 0, 0], ["Na", "1a", 0.2781, 0.2748, 0.1439], ["Na", "1a", 0.8152, 0.8135, 0.5894], ["Mn", "1a", 0.4801, 0.4819, 0.5586], ["Br", "1a", 0.117, 0.4379, 0.778], ["Br", "1a", 0.2356, 0.8584, 0.327], ["Br", "1a", 0.4327, 0.6668, 0.7877], ["Br", "1a", 0.5487, 0.267, 0.3466], ["Br", "1a", 0.6549, 0.1168, 0.8078], ["Br", "1a", 0.8222, 0.5675, 0.3387]]}}, "values": {"formation_energy_eV_per_atom": -1.414, "energy_above_hull_meV_per_atom": 95, "band_gap_eV": 0.36, "gap_is_direct": false, "least_direct_gap_eV": 0.38, "density_g_per_cm3": 3.43, "volume_Å3_per_atom": 29.98, "magnetic_order": "ferromagnetic", "kind_of_order_is_decided_in_this_method": false, "net_moment_μB_per_formula_unit": 4.0, "dimensions_of_bonding": 3, "is_polar": true, "nearest_neighbours_Å": {"Mn–Br": 2.5, "Na–Br": 2.79, "K–Br": 3.08}, "neighbours": {"K": "6 Br at 3.08 to 3.36 Å [KBr₆ octahedron, angles 80 to 108°]", "Na1": "6 Br at 2.87 to 3.13 Å [NaBr₆ octahedron, angles 68 to 105°]", "Na2": "6 Br at 2.79 to 3.14 Å [NaBr₆ octahedron, uneven bonds, angles 73 to 102°]", "Mn": "6 Br at 2.50 to 2.79 Å [MnBr₆ octahedron, uneven bonds, angles 85 to 96°]", "Br1, Br2, Br3, Br4, Br5 and Br6": "1 Mn at 2.50 to 2.79 Å, 2 Na at 2.79 to 3.14 Å and 1 K at 3.08 to 3.36 Å"}, "shortest_distances_of_other_pairs_Å": {"K–Na": 3.77, "Na–Mn": 3.81}, "lowest_mixture_of_other_formulas": [{"formula": "NaBr", "space_group": "Fm-3m", "share_of_atoms": 0.4, "formation_energy_eV_per_atom": -1.8, "structure_is_from": "the Materials Project"}, {"formula": "KMnBr3", "space_group": "Pnma", "share_of_atoms": 0.25, "formation_energy_eV_per_atom": -1.572, "structure_is_from": "the Materials Project"}, {"formula": "KBr3", "space_group": "Pnma", "share_of_atoms": 0.2, "formation_energy_eV_per_atom": -1.036, "structure_is_by_analogy": true}, {"formula": "MnBr2", "space_group": "P-3m1", "share_of_atoms": 0.15, "formation_energy_eV_per_atom": -1.259, "structure_is_from": "the Materials Project"}], "energy_above_that_mixture_meV_per_atom": 95}, "notes_on_the_results": {"notes": ["Through its 6 Br, Na1 shares a face with 1 Mn, and corners with 6 Na (Na–Br–Na 117 to 143°) and 3 Mn. Through its 6 Br, Na2 shares edges with 3 Mn, and corners with 6 Na (Na–Br–Na 117 to 143°). Through its 6 Br, Mn shares a face with 1 Na, edges with 3 Na, and corners with 3 Na. That count leaves out K.", "The magnetic order is undecided, since the lowest states are too close to rank with confidence.", "Occupations of the d shells' natural orbitals, out of 1 for each spin, with U = 1.7 eV on Mn: Mn, majority 1.00 × 3, 0.99, 0.72 and minority 0.21, 0.14, 0.05, 0.04 × 2.", "The electrons with a U may settle in several states, and this is the lowest that a search found in this cell.", "The band gap is indirect, from a point near k = (0.17, 0.13, 0.43) to a point near k = (0.38, 0.38, −0.14). Both edges of the gap belong to the majority spin. The least direct gap within one spin lies at a point near k = (0.27, 0.36, 0.69). Here k is in the reciprocal axes of the conventional cell."]}, "run_times": {"relaxation_and_ground_state": ["The learned potential PET-OMat, first guess at the structure, which DFT may not use (10 atoms): 14 s on 4 vCPUs (AMD EPYC).", "r²SCAN+U+rVV10 single point, 14 runs (spin-polarised): from 7 s (20 atoms, 32 k-points, light settings) to 50 s (20 atoms, 72 k-points) on 16 vCPUs, summing to 5.4 min.", "r²SCAN+U+rVV10 single point, 2 runs (10 atoms, 3×3×3 k-mesh, spin-polarised, light settings): 22 to 23 s each on 4 vCPUs (Intel Xeon).", "r²SCAN+U+rVV10 search for the lowest filling of the orbitals, 2 runs (10 atoms, spin-polarised, light settings): 32 s (8 k-points) and 35 s (12 k-points) on 4 vCPUs (Intel Xeon).", "r²SCAN+U+rVV10 relaxation (10 atoms, 4×4×4 k-mesh, spin-polarised, 6 steps): 31 s on 16 vCPUs (Intel Xeon).", "r²SCAN+U+rVV10 single point with band energies, 3 runs (10 atoms, 144 k-points, spin-polarised): from 38 s (bands at 15 k-points) to 68 s (bands at 247 k-points) on 16 vCPUs (Intel Xeon), summing to 2.4 min.", "Together these used 2.4 vCPU-hours."]}}